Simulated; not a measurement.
{"material": "amorphous SiO₂/largely crystalline HfO₂ with an oxide layer of 50% Al and 50% Ce, at 10.9×10¹⁴ cations/cm²", "family": "thinner and thicker dipole layers between amorphous silica and largely crystalline hafnia", "design": {"dopant": "Al", "codopant": "Ce", "share": 50, "cations": 12}, "added_cations_1e14_per_cm2": {"Al": 5.44, "Ce": 5.44}, "method": "Learned potentials made this structure. NEP89 quenched the two films, and PET-MAD relaxed them, and then, with every mass set to 25 u, melted the middle of the stack at 5000 K, held it at 3200 K for 4.5 ps, cooled it to 1400 K in 9 ps and then to 100 K, and relaxed it. r²SCAN at 500 eV (PAW, Γ point, dipole correction) then relaxed it for up to 12 steps, towards 0.12 eV/Å. Atoms tagged 0 stayed where the potentials put them, and those tagged 2 moved as one body. The undoped stacks' and crystalline oxides' values were calculated beforehand in the DFT code, with the same PAW files. A threshold shift is the vacuum step of a blank, which is the same stack with a layer of HfO₂, less this stack's. The blank's layer has as many cations as this one. What HSE06 adds to the blank is taken from a blank with eight. No cell was tested for whether bonds still join the silica to the hafnia.", "check_against_measurements": "At this dose the method failed its check. With La, Al and Y, mean shifts from the blank were 0.37 V off, where predicting no shift gives 0.29, though the three came out in the measured order. From the stack with no layer, which wasn't the check's zero, they were 0.20 V off. The measured values were interpolated or scaled from other doses, and the other elements and quantities are unchecked at this one. Measured with Al alone, in other stacks: +40 mV for each 10¹⁴/cm² (Suarez-Segovia et al., IEEE Electron Device Letters), and +0.12 V for 0.56 nm of its oxide (Zheng et al., IEEE Transactions on Electron Devices, 2022). No measured shift was compared for Ce.", "limits": "There is no silicon channel, gate metal or fixed charge, and the layer was put at the interface by hand. The potentials have no explicit long-range electrostatics. PET-MAD's energies favour large dipoles more than r²SCAN's do, so it probably exaggerates differences between layers. The slab's free faces can set its gap. The melt's height is fixed by an assumed volume for each oxide, which the added thickness mostly repeats.", "note": "This is one small glass. Its step scatters from glass to glass by 0.6 to 1.2 V, depending on the layer, so only the mean of many is a prediction. A state's shares are as the DFT code divides it among the atoms, and another division would give other shares.", "zero_of_the_shifts": "The blank only adds HfO₂ to HfO₂, which should shift nothing, yet its vacuum step lies 0.41 ± 0.05 V from that of the stack with no layer, for an unknown cause. So the zero of these shifts is unsure by about that much, and those from the blank were mostly more negative than the measured ones.", "threshold_shift_of_all_cells_V": {"mean": -0.475, "standard_error": 0.065, "cells": 122, "mean_from_the_stack_with_no_layer": -0.058}, "r2SCAN": {"vacuum_step_hafnia_less_silica_eV": -0.279, "slab_gap_eV": 0.428, "highest_filled_state_shares": {"O": 0.96, "Si": 0.0, "Hf": 0.04, "Ce": 0.0, "Al": 0.0}, "lowest_empty_state_shares": {"O": 0.03, "Si": 0.0, "Hf": 0.0, "Ce": 0.97, "Al": 0.0}, "threshold_shift_V": -1.665, "largest_force_left_eV_per_angstrom": 0.077, "dopants": {"Al": {"effective_coordination_number": 3.9, "oxygen_bond_angstrom": 1.768, "share_of_its_oxygens_on_Si": 0.23, "share_of_its_oxygens_on_Hf": 0.68}, "Ce": {"effective_coordination_number": 4.7, "oxygen_bond_angstrom": 2.225, "share_of_its_oxygens_on_Si": 0.4, "share_of_its_oxygens_on_Hf": 0.48}}, "Si_O_Si_bridges": 41, "oxygens_on_one_Si": 14, "O_O_bonds": 0}, "structure_from_the_learned_potentials": {"cell_angstrom": [10.5, 10.5, 30.0], "elements": "O O O O O Si Si O O O O O O O Si O O Si O O O Si Si Si Si O O Si O O O Si O Si O O O O O O O Si O O O Si O Si O O Si Si O O Si O Si O O Si Si O O O Si O Si O O Si O Si Hf Hf Hf Hf Hf O O O O Hf O O Hf O Hf Hf Hf O O O O Hf O Hf O O O O O O O O O O O O O O O Hf Hf O Hf O Hf O O O Hf O Hf O O O O Hf O Hf O Hf Hf Hf O O O O O O O O O Hf O O O O Ce O O Ce Al Al Ce Al O O Al O Ce O Al O O Ce O Ce Al O O O O O O O O", "tags": "111011110011111000011110100010110000011011011000010000010010110001100001212121212122212122111222111222212211211212212212111122111111212212212211111111111111111111111111111111111", "positions_angstrom": [[1.264, 3.08, 14.288], [2.456, 7.995, 10.712], [2.158, 4.65, 9.945], [6.349, 4.383, 5.674], [7.002, 9.027, 9.013], [4.644, 4.749, 12.581], [1.807, 3.944, 11.364], [5.513, 5.413, 11.389], [3.03, 7.819, 6.027], [0.044, 4.913, 8.405], [9.432, 1.514, 12.02], [5.518, 0.66, 17.001], [5.641, 8.039, 11.293], [6.707, 9.64, 14.826], [2.37, 8.168, 12.362], [4.617, 9.996, 6.195], [5.6, 1.878, 5.681], [1.66, 4.864, 8.461], [2.139, 3.711, 7.429], [0.42, 4.364, 11.985], [7.883, 6.729, 11.119], [5.432, 2.158, 11.89], [2.467, 8.967, 9.385], [7.954, 4.515, 5.939], [6.301, 6.653, 10.738], [3.749, 8.804, 8.375], [10.024, 2.492, 7.36], [2.183, 3.877, 5.808], [7.998, 9.209, 12.02], [4.959, 3.397, 7.754], [2.531, 10.362, 10.186], [9.332, 1.466, 10.397], [3.728, 3.622, 5.378], [8.817, 10.15, 6.075], [9.662, 0.844, 5.343], [1.021, 2.878, 5.213], [1.15, 9.013, 8.373], [4.081, 1.252, 11.715], [6.25, 6.47, 9.141], [2.187, 6.271, 7.866], [1.73, 2.316, 11.114], [2.878, 1.348, 10.591], [5.723, 0.973, 8.153], [9.624, 8.447, 9.964], [3.502, 1.972, 9.24], [6.803, 7.678, 8.225], [1.872, 5.429, 5.399], [10.202, 9.527, 8.857], [5.679, 7.827, 7.056], [3.769, 8.324, 13.348], [5.149, 3.364, 6.126], [10.038, 2.383, 5.732], [9.385, 9.998, 7.576], [8.171, 4.303, 7.554], [5.798, 0.552, 6.571], [5.768, 2.562, 10.311], [9.48, 3.697, 8.302], [8.848, 3.365, 5.192], [9.932, 7.426, 12.486], [4.233, 8.568, 6.861], [8.905, 7.996, 11.369], [9.318, 2.976, 9.742], [7.244, 10.468, 6.191], [8.555, 5.945, 5.422], [9.135, 7.288, 6.141], [10.393, 0.429, 9.713], [5.026, 2.281, 8.879], [8.223, 7.359, 7.5], [0.26, 7.228, 6.319], [1.817, 6.752, 6.354], [8.934, 8.699, 5.34], [9.59, 6.896, 14.002], [1.015, 1.405, 24.371], [4.487, 5.331, 20.188], [3.61, 3.155, 23.286], [10.06, 8.439, 20.695], [8.858, 6.655, 23.263], [6.309, 1.918, 19.677], [2.494, 4.904, 22.991], [9.088, 10.171, 21.173], [7.738, 4.906, 22.979], [2.719, 6.0, 17.577], [4.981, 3.159, 24.76], [7.423, 10.149, 24.797], [6.275, 1.403, 24.383], [1.016, 6.959, 17.825], [3.611, 6.657, 23.284], [10.45, 1.205, 20.644], [8.856, 10.155, 23.262], [2.167, 3.153, 24.808], [10.022, 0.538, 15.056], [0.958, 3.042, 20.696], [1.045, 9.815, 20.436], [6.275, 4.905, 24.38], [10.225, 3.155, 24.738], [1.02, 4.902, 24.373], [9.106, 7.818, 19.033], [7.766, 3.826, 18.414], [6.843, 6.963, 17.969], [5.02, 1.411, 22.801], [5.02, 8.405, 22.8], [7.424, 6.655, 24.794], [2.166, 6.655, 24.8], [3.799, 7.086, 18.871], [7.74, 8.404, 22.976], [10.267, 1.408, 22.782], [8.863, 2.863, 21.154], [3.739, 1.825, 18.74], [10.268, 8.409, 22.783], [1.038, 1.353, 18.68], [2.241, 1.128, 16.266], [6.277, 8.402, 24.378], [0.605, 5.284, 20.899], [7.423, 3.156, 24.796], [1.019, 8.406, 24.371], [9.014, 5.837, 17.056], [3.608, 10.158, 23.283], [4.979, 10.158, 24.755], [8.335, 9.588, 17.15], [2.165, 10.156, 24.804], [9.885, 7.723, 17.17], [9.222, 6.451, 21.108], [2.862, 8.544, 20.131], [6.447, 5.488, 20.189], [10.226, 6.656, 24.738], [4.979, 6.657, 24.76], [4.005, 3.352, 21.083], [8.136, 5.865, 19.189], [7.944, 1.951, 16.394], [8.626, 4.015, 16.165], [1.231, 7.206, 20.649], [1.052, 3.44, 18.674], [8.856, 3.156, 23.263], [4.569, 1.543, 20.566], [2.492, 1.407, 22.988], [10.268, 4.903, 22.785], [7.967, 6.961, 14.151], [2.494, 8.409, 22.99], [5.018, 4.91, 22.8], [3.783, 10.189, 21.064], [10.223, 10.161, 24.737], [7.739, 1.404, 22.985], [10.1, 4.776, 19.265], [9.558, 0.789, 17.174], [6.663, 4.475, 16.073], [5.428, 3.367, 12.933], [10.012, 5.407, 14.472], [3.741, 6.804, 21.238], [1.295, 9.716, 15.064], [9.066, 1.377, 19.063], [0.401, 9.637, 17.051], [6.192, 7.987, 13.737], [2.575, 0.673, 18.0], [1.516, 2.743, 15.91], [6.305, 9.111, 17.032], [3.242, 6.748, 14.201], [2.196, 3.972, 17.016], [2.277, 4.914, 19.489], [5.924, 5.907, 16.871], [1.957, 6.742, 13.016], [8.357, 1.09, 13.817], [10.246, 7.948, 15.083], [7.942, 2.603, 19.724], [5.583, 7.356, 15.82], [3.066, 9.569, 18.422], [6.382, 10.125, 10.616], [4.738, 4.932, 17.852], [5.769, 2.603, 17.41], [10.444, 3.932, 13.588], [3.176, 4.256, 12.18], [7.89, 0.828, 10.009], [8.905, 3.188, 14.234], [2.824, 6.904, 15.829], [10.392, 2.863, 16.856], [6.513, 1.107, 12.442], [4.63, 5.75, 13.827], [1.497, 9.426, 12.943]]}, "structure_after_r2SCAN": {"cell_angstrom": [10.5, 10.5, 30.0], "elements": "O O O O O Si Si O O O O O O O Si O O Si O O O Si Si Si Si O O Si O O O Si O Si O O O O O O O Si O O O Si O Si O O Si Si O O Si O Si O O Si Si O O O Si O Si O O Si O Si Hf Hf Hf Hf Hf O O O O Hf O O Hf O Hf Hf Hf O O O O Hf O Hf O O O O O O O O O O O O O O O Hf Hf O Hf O Hf O O O Hf O Hf O O O O Hf O Hf O Hf Hf Hf O O O O O O O O O Hf O O O O Ce O O Ce Al Al Ce Al O O Al O Ce O Al O O Ce O Ce Al O O O O O O O O", "tags": "111011110011111000011110100010110000011011011000010000010010110001100001212121212122212122111222111222212211211212212212111122111111212212212211111111111111111111111111111111111", "positions_angstrom": [[1.383, 3.275, 14.157], [2.5, 8.006, 10.674], [2.227, 4.634, 9.913], [6.349, 4.383, 5.674], [6.974, 9.042, 8.994], [4.688, 4.766, 12.564], [1.849, 3.98, 11.345], [5.576, 5.355, 11.353], [3.03, 7.819, 6.027], [0.044, 4.913, 8.405], [9.375, 1.551, 12.02], [5.699, 0.909, 16.845], [5.679, 7.997, 11.269], [6.844, 9.809, 14.741], [2.442, 8.241, 12.306], [4.617, 9.996, 6.195], [5.6, 1.878, 5.681], [1.66, 4.864, 8.461], [2.139, 3.711, 7.429], [0.452, 4.479, 11.889], [7.918, 6.69, 11.137], [5.442, 2.152, 11.888], [2.469, 8.986, 9.366], [7.954, 4.515, 5.939], [6.342, 6.612, 10.727], [3.749, 8.804, 8.375], [10.024, 2.492, 7.36], [2.183, 3.877, 5.808], [7.994, 9.17, 11.957], [4.959, 3.397, 7.754], [2.527, 10.382, 10.167], [9.304, 1.471, 10.398], [3.728, 3.622, 5.378], [8.817, 10.15, 6.075], [9.662, 0.844, 5.343], [1.021, 2.878, 5.213], [1.15, 9.013, 8.373], [4.084, 1.252, 11.717], [6.289, 6.454, 9.132], [2.187, 6.271, 7.866], [1.745, 2.343, 11.14], [2.876, 1.362, 10.595], [5.723, 0.973, 8.153], [9.604, 8.416, 9.906], [3.508, 1.978, 9.247], [6.803, 7.678, 8.225], [1.872, 5.429, 5.399], [10.202, 9.527, 8.857], [5.679, 7.827, 7.056], [3.864, 8.426, 13.241], [5.149, 3.364, 6.126], [10.038, 2.383, 5.732], [9.385, 9.998, 7.576], [8.171, 4.303, 7.554], [5.798, 0.552, 6.571], [5.767, 2.562, 10.313], [9.48, 3.697, 8.302], [8.848, 3.365, 5.192], [10.022, 7.493, 12.406], [4.233, 8.568, 6.861], [8.926, 7.977, 11.322], [9.31, 2.978, 9.741], [7.244, 10.468, 6.191], [8.555, 5.945, 5.422], [9.135, 7.288, 6.141], [10.37, 0.415, 9.745], [5.028, 2.281, 8.877], [8.223, 7.359, 7.5], [0.26, 7.228, 6.319], [1.817, 6.752, 6.354], [8.934, 8.699, 5.34], [9.737, 7.069, 13.96], [1.2, 1.678, 24.217], [4.684, 5.569, 20.092], [3.795, 3.428, 23.132], [10.254, 8.709, 20.563], [9.043, 6.928, 23.108], [6.482, 2.214, 19.52], [2.678, 5.177, 22.836], [9.271, 10.438, 21.01], [7.923, 5.179, 22.824], [2.894, 6.247, 17.482], [5.166, 3.432, 24.605], [7.608, 10.422, 24.642], [6.46, 1.676, 24.228], [1.204, 7.238, 17.719], [3.796, 6.93, 23.129], [10.627, 1.454, 20.513], [9.041, 10.428, 23.108], [2.352, 3.426, 24.653], [10.169, 0.762, 14.939], [1.146, 3.286, 20.539], [1.23, 10.079, 20.274], [6.46, 5.178, 24.225], [10.41, 3.428, 24.584], [1.204, 5.175, 24.219], [9.277, 8.104, 18.893], [7.98, 4.067, 18.235], [7.01, 7.226, 17.849], [5.205, 1.684, 22.646], [5.205, 8.678, 22.645], [7.609, 6.928, 24.64], [2.35, 6.928, 24.645], [4.019, 7.32, 18.72], [7.924, 8.677, 22.821], [10.452, 1.681, 22.627], [9.038, 3.153, 20.992], [3.922, 2.065, 18.6], [10.453, 8.682, 22.629], [1.2, 1.593, 18.502], [2.405, 1.374, 16.124], [6.462, 8.675, 24.224], [0.804, 5.545, 20.767], [7.608, 3.429, 24.642], [1.204, 8.679, 24.216], [9.181, 6.118, 16.956], [3.793, 10.431, 23.128], [5.164, 10.431, 24.6], [8.526, 9.866, 17.005], [2.349, 10.428, 24.649], [10.076, 7.979, 17.067], [9.408, 6.711, 20.943], [3.054, 8.793, 19.991], [6.652, 5.695, 20.018], [10.411, 6.929, 24.583], [5.164, 6.93, 24.605], [4.191, 3.604, 20.928], [8.354, 6.131, 19.085], [8.117, 2.169, 16.239], [8.797, 4.297, 16.09], [1.419, 7.466, 20.5], [1.24, 3.691, 18.55], [9.041, 3.429, 23.109], [4.762, 1.797, 20.449], [2.677, 1.68, 22.834], [10.452, 5.176, 22.631], [8.122, 7.14, 14.154], [2.679, 8.682, 22.835], [5.203, 5.183, 22.646], [3.968, 10.453, 20.9], [10.408, 10.434, 24.582], [7.924, 1.677, 22.83], [10.301, 5.032, 19.118], [9.776, 1.048, 17.073], [6.822, 4.717, 15.963], [5.434, 3.36, 12.94], [10.159, 5.582, 14.455], [3.934, 7.072, 21.081], [1.439, 9.98, 14.927], [9.231, 1.641, 18.922], [0.608, 9.892, 16.907], [6.321, 8.107, 13.671], [2.751, 0.907, 17.863], [1.681, 2.994, 15.781], [6.485, 9.341, 16.932], [3.367, 6.872, 14.126], [2.379, 4.223, 16.867], [2.469, 5.158, 19.362], [6.094, 6.136, 16.787], [2.031, 6.839, 13.005], [8.357, 1.352, 13.902], [10.423, 8.167, 14.966], [8.129, 2.877, 19.571], [5.707, 7.55, 15.718], [3.27, 9.81, 18.269], [6.391, 10.113, 10.616], [4.93, 5.124, 17.753], [5.896, 2.875, 17.323], [10.534, 4.122, 13.518], [3.214, 4.309, 12.162], [7.868, 0.84, 9.98], [8.987, 3.422, 14.131], [2.993, 7.126, 15.738], [10.56, 3.119, 16.715], [6.524, 1.101, 12.436], [4.713, 5.812, 13.774], [1.584, 9.533, 12.833]]}, "run_times": ["melt and quench of 2 cells with the learned potential PET-MAD, 64 runs (177 atoms): 2,208 to 4,843 s each on 4 vCPUs (AMD EPYC, Intel Xeon).", "r²SCAN relaxation, 127 runs (177 atoms): 506 to 12,526 s each on 16 vCPUs (AMD EPYC, Intel Xeon).", "HSE06 single point, 4 runs (177 atoms): 598 to 713 s each on 16 vCPUs (AMD EPYC).", "r²SCAN relaxation, with no result as it passed its time limit: 21,604 s on 16 vCPUs (AMD EPYC)."]}